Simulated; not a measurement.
{"formula": "KLi2MnBr6", "space_group": "P-1", "property": "orbital make-up of the electronic states", "method": {"name": "r²SCAN+U+rVV10 (U = 1.7 eV on Mn), with Löwdin's projections of the states", "program": "our DFT code", "known_error": "In our tests on eleven compounds of Cr to Ni, VASP's U, which acts on other orbitals than our DFT code's, gave the d states 1 to 9 points more of the valence edge, in one made the lowest empty state another band's, and moved the d states' centre up by up to 0.4 eV and the anion's p down by up to 0.6 in the five where those were compared, while another choice of orbitals often changes a share by 10 to 60% of itself."}, "notes": ["Our DFT code projects the states on free atoms' orbitals, made orthogonal by Löwdin's method, and our own script averages over energy, so counts and shares are approximate.", "A shell's centre is the mean energy of the middle 80% of its filled states, over all its element's atoms, and its marks are the means around their 10% and 90% points. Its count includes its share of the bonds, so a formally empty shell has one too.", "Energies are from the valence-band top, and states are counted down to −12 eV, or −17 for K 3p and Br 4p. A shell may have gaps between its marks, so its centre is a mean and needn't be a level. Weight in a distant band can pull a mark far out, and the centre too.", "The U lowers the filled states of the shell that it acts on and raises the empty ones, so these figures depend on its size.", "The shares of the highest filled and the lowest empty state are means over any states that are degenerate with them. Those within 0.3 eV can differ, since a flatter band nearby can outweigh that state.", "The rest of the states lies in shells that aren't named, such as most elements' outer s, or in no orbital, as between the atoms. Most metals' empty p shells aren't projected on, so their neighbours' counts and shares take in part of that weight.", "These states are calculated without spin–orbit coupling, which would split Br 4p.", "The remaining notes are on the crystal's structure and ground state.", "In our tests on five chlorides and bromides, the gap in r²SCAN with a U was up to 1.5 eV too narrow.", "r²SCAN+U+rVV10 can choose the wrong magnetic order, or give one to a crystal that really has none."], "caution": "The crystal's structure or ground state is in some doubt; see the notes after the results.", "structure": {"cell": {"a": 6.522, "b": 6.56, "c": 8.433, "alpha": 69.91, "beta": 66.49, "gamma": 63.19}, "sites": [["K", "1a", 0, 0, 0], ["Li", "2i", 0.1501, 0.1677, 0.4902], ["Mn", "1h", 0.5, 0.5, 0.5], ["Br", "2i", 0.1143, 0.4448, 0.6946], ["Br", "2i", 0.2515, 0.8873, 0.2948], ["Br", "2i", 0.4466, 0.7501, 0.6897]], "relaxed_in": "r²SCAN+U+rVV10 (U = 1.7 eV on Mn)", "starting_structure": "a calculated one from the Alexandria database"}, "values": {"filled_shells": {"K 3p": {"electrons_per_atom": 6.0, "centre_eV": -12.37, "lower_mark_eV": -12.5, "upper_mark_eV": -12.3}, "Mn 3d": {"electrons_per_atom": 5.1, "centre_eV": -3.8, "lower_mark_eV": -4.5, "upper_mark_eV": -1.7}, "Br 4p": {"electrons_per_atom": 5.6, "centre_eV": -1.66, "lower_mark_eV": -3.3, "upper_mark_eV": -0.5}}, "shares_within_0.3_eV_of_the_valence_band_top_percent": {"Br 4p": 83, "Mn 3d": 15, "the rest": 2}, "shares_within_0.3_eV_of_the_conduction_band_bottom_percent": {"Br 4p": 70, "Mn 3d": 28, "the rest": 2}, "shares_of_the_highest_filled_state_percent": {"Br 4p": 84, "Mn 3d": 15, "the rest": 1}, "shares_of_the_lowest_empty_state_percent": {"Br 4p": 69, "Mn 3d": 28, "the rest": 3}}, "ground_state": {"method": "r²SCAN+U+rVV10", "program": "our DFT code", "energy_above_hull_meV_per_atom": 61, "magnetic_order": "antiferromagnetic", "kind_of_order_is_decided_in_this_method": false}, "notes_on_the_results": {"notes": ["The highest energy at which K 3p holds most of the states is −12.27 eV, and the next band begins 7.70 eV above that.", "The remaining notes are on the crystal's structure and ground state.", "The magnetic order is undecided, since the lowest states are too close to rank with confidence.", "The gap depends on the order: in r²SCAN+U+rVV10 and on the same k-points, another state, with a net moment of 4.0 μB per formula unit, has a gap that is 0.13 eV narrower.", "The electrons with a U may settle in several states, and this is the lowest that a search found in this cell."]}, "run_times": {"this_property": ["Our DFT code, r²SCAN+U+rVV10 single point with density of states (20 atoms, 60 k-points, 360-point k-mesh for the density of states, spin-polarised): 98 s on 16 vCPUs (Intel Xeon)."]}}